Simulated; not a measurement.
{"formula": "AgCuO2", "space_group": "C2/m", "property": "Seebeck coefficient against doping and temperature", "of": {"carriers": "electrons"}, "method": {"name": "Boltzmann equation at a constant relaxation time, on HSE06's bands with spin–orbit coupling, as our own script fitted them to its levels and r²SCAN's", "program": "The DFT code and BoltzTraP2 26.3.1", "known_error": "In our tests on five undoped semimetals at 300 K, it had the wrong sign in two, and missed the measured coefficients by 8 to 79 μV/K, while it gave another, Fe₂VAl, a false gap of about 1 eV. In later tests with the DFT code on ScAs and WSi₂, whose bands overlap by over 1 eV, it had the right signs, and missed their small coefficients by up to 7 μV/K. In our tests on 16 doped crystals with gaps under 1 eV in r²SCAN, it missed 66 measured coefficients by 20 μV/K in the median, and nine in ten by under 70."}, "notes": ["BoltzTraP2 interpolated the bands from 755 k-points that symmetry leaves distinct, and misses further points near the edges by about 1 meV.", "Each mass is that of one parabolic band with as many electrons and the same conductivity or Seebeck coefficient. Those are of the electrons alone, and count the undoped crystal's own among them.", "The values without an axis are for grains of all orientations side by side. In so low a symmetry the axes are the conductivity's principal ones, which are found anew at each doping and temperature.", "While one sign of carrier conducts, the coefficient depends on how the relaxation time changes with energy, and not on its length. The second set of values has scattering in proportion to the density of states, which in doped crystals missed measurements by more, nearly always falling short, and sometimes had the wrong sign.", "Doping only moves the Fermi level in the static crystal's bands, which is crude at 10²¹ per cm³. Phonon drag and polarons are left out, and whether the crystal can be so doped or so heated isn't calculated.", "The remaining notes are on the crystal's structure and ground state.", "A real form can lie above another if it is made at high pressure or temperature. DFT can also misrank two forms, as r²SCAN puts rutile above anatase, and hcp Co above bcc.", "r²SCAN binds monovalent Cu in oxides too weakly against divalent Cu and the metal, by about 0.1 eV for each Cu atom in our test against measurement. So it makes Cu₂O unstable against CuO and Cu, though the real one is stable."], "caution": "Some of these results are doubtful; see the notes after them.", "structure": {"cell": {"a": 6.18, "b": 2.781, "c": 5.909, "beta": 108.84}, "sites": [["Ag", "2a", 0, 0, 0], ["Cu", "2d", 0, 0.5, 0.5], ["O", "4i", 0.1324, 0, 0.7047]], "relaxed_in": "r²SCAN", "starting_structure": "a measured one from the Crystallography Open Database"}, "values": {"net_doping_per_cm3": [1e+18, 1e+19, 1e+20, 1e+21], "seebeck_coefficient_microvolt_per_K": {"300 K": [-668, -470, -273, -91], "600 K": [-689, -540, -342, -150], "900 K": [-141, -424, -380, -188]}, "seebeck_coefficient_with_scattering_by_density_of_states_microvolt_per_K": {"300 K": [-641, -443, -250, -78], "600 K": [-682, -515, -318, -126], "900 K": [-262, -448, -353, -159]}, "seebeck_coefficient_by_axis_microvolt_per_K": {"best conducting": {"300 K": [-667, -469, -272, -91], "600 K": [-667, -539, -342, -150], "900 K": [-2, -360, -379, -188]}, "second": {"300 K": [-670, -472, -275, -92], "600 K": [-728, -542, -344, -152], "900 K": [-492, -536, -384, -189]}, "third": {"300 K": [-666, -467, -270, -87], "600 K": [-636, -531, -334, -139], "900 K": [33, -325, -365, -172]}}, "conductivity_over_relaxation_time_1e18_per_ohm_m_s": {"300 K": [0.024, 0.24, 2.5, 27], "600 K": [0.028, 0.26, 2.6, 27], "900 K": [0.23, 0.35, 2.6, 27]}, "conductivity_over_relaxation_time_by_axis_1e18_per_ohm_m_s": {"best conducting": {"300 K": [0.039, 0.39, 3.9, 42], "600 K": [0.044, 0.41, 4.1, 43], "900 K": [0.43, 0.59, 4.2, 42]}, "second": {"300 K": [0.029, 0.29, 3.0, 33], "600 K": [0.033, 0.32, 3.2, 33], "900 K": [0.2, 0.4, 3.3, 33]}, "third": {"300 K": [0.0047, 0.047, 0.48, 5.0], "600 K": [0.0053, 0.049, 0.49, 4.9], "900 K": [0.052, 0.069, 0.47, 4.5]}}, "undoped_seebeck_coefficient_microvolt_per_K": {"600 K": -84, "900 K": -85}, "undoped_seebeck_coefficient_with_scattering_by_density_of_states_microvolt_per_K": {"600 K": -271, "900 K": -216}, "undoped_seebeck_coefficient_by_axis_microvolt_per_K": {"best conducting": {"600 K": 98, "900 K": 57}, "second": {"600 K": -624, "900 K": -472}, "third": {"600 K": 190, "900 K": 88}}, "undoped_conductivity_over_relaxation_time_1e18_per_ohm_m_s": {"600 K": 0.0088, "900 K": 0.22}, "undoped_conductivity_over_relaxation_time_by_axis_1e18_per_ohm_m_s": {"best conducting": {"600 K": 0.017, "900 K": 0.43}, "second": {"600 K": 0.007, "900 K": 0.18}, "third": {"600 K": 0.0024, "900 K": 0.053}}, "undoped_carriers_of_each_sign_per_cm3": {"600 K": 1.9e+17, "900 K": 4.8e+18}, "fermi_level_above_the_conduction_band_bottom_eV": {"300 K": [-0.13, -0.07, -0.01, 0.1], "600 K": [-0.32, -0.2, -0.08, 0.08], "900 K": [-0.39, -0.33, -0.16, 0.05]}, "conductivity_mass_in_electron_masses": {"300 K": [1.2, 1.2, 1.1, 1.1], "600 K": [1.1, 1.1, 1.1, 1.0], "900 K": [1.1, 1.1, 1.1, 1.1]}, "seebeck_mass_in_electron_masses": {"300 K": [3.9, 3.9, 3.8, 3.2], "600 K": [3.3, 3.3, 3.3, 3.0], "900 K": [3.0, 3.0, 3.0, 2.9]}, "highest_power_factor_over_relaxation_time_1e10_W_per_m_K2_s": {"300 K": 26, "600 K": 61, "900 K": 94}, "doping_at_that_power_factor_per_cm3": {"300 K": 4e+20, "600 K": 1e+21, "900 K": 1e+21}, "seebeck_coefficient_at_that_power_factor_microvolt_per_K": {"300 K": -150, "600 K": -153, "900 K": -188}, "gap_of_these_bands_eV": 0.83}, "ground_state": {"method": "r²SCAN", "program": "dft", "energy_above_hull_meV_per_atom": 28, "magnetic_order": "none"}, "notes_on_the_results": {"notes": ["The bands are r²SCAN's, corrected by a fit to HSE06's own levels at 91 k-points. Near the edges the fit misses a point that is left out of it by about 7 meV, on average.", "The bands have a gap of 0.83 eV, against an overlap of 0.03 eV in r²SCAN with spin–orbit coupling.", "Within 0.3 eV of their bottom, the conduction bands have minima at a point near k = (0.01, 0.31, −0.5) (2 valleys). Here k is in the reciprocal axes of the conventional cell. Valleys with a barrier of under 15 meV between them count as one.", "If the real crystal has a gap, even HSE06 may leave it too narrow or closed, since the structure was relaxed without one, which can move the bonds that set it.", "The undoped crystal's own electrons and holes change the coefficient by 10 μV/K or more up to 10¹⁸ per cm³ at 600 K and up to 10¹⁹ at 900 K, and the second set's often at heavier doping and lower temperature too. Those values hang on the gap, and on giving electrons and holes the same relaxation time.", "The undoped values hang on the gap, and the coefficient above all on the assumption that electrons and holes have the same relaxation time. At 300 K the gap is too wide for the sums to give them.", "The highest power factor is sought among the dopings of 10¹⁷ to 10²¹ per cm³ that give the coefficient the carriers' own sign, and leave the Fermi level within 0.5 eV of the gap. At 900 K it is still rising at one of those limits.", "The remaining notes are on the crystal's structure and ground state.", "The crystal lies 28 meV per atom above another structure of this formula, in space group P6_3/mmc.", "The ground state's bands, in r²SCAN, touch or overlap only slightly, and that functional can close a real gap."]}, "run_times": {"this_property": ["r²SCAN+SOC single point with band energies, 8 runs (4 atoms, 1,152 k-points): from 10 s (bands at 153 k-points) to 15 s (bands at 154 k-points) on 16 vCPUs (AMD EPYC), summing to 96 s.", "Gaussian-process model of a hybrid's correction to the bands, 3 runs: 1 to 2 s each on 4 vCPUs, summing to 5 s.", "HSE06+SOC single point with band energies, 2 runs (4 atoms, 144 k-points, light settings): 35 s (bands at 20 k-points) and 39 s (bands at 28 k-points) on 16 vCPUs (AMD EPYC).", "BoltzTraP2, band interpolation and Boltzmann transport (4 atoms, 2 bands, 755 irreducible k-points): 14 s on 4 vCPUs (AMD EPYC).", "BoltzTraP2, band interpolation and search for valleys (4 atoms, 2 bands, 755 irreducible k-points): 12 s on 4 vCPUs (AMD EPYC).", "Together these used 47 vCPU-minutes."]}}